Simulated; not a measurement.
{"formula": "TmPO4", "space_group": "I4_1/amd", "property": "the elastic constants, and the bulk, shear and Young's moduli", "method": {"name": "small strains, starting from the crystal as relaxed in revPBE", "program": "our DFT code", "run_in": "revPBE", "as_run": ["Our DFT code strained the relaxed crystal, in revPBE."], "by_quantity": ["bulk modulus: revPBE, Hill's mean"], "in_general": "The cell is strained slightly along each independent direction, its atoms are relaxed, and the elastic constants are read from the stresses, in the ground state's own method and magnetic order. The moduli are Hill's means for a dense polycrystal at 0 K. They say how a perfect crystal gives at first, and nothing of when it yields or breaks. Our DFT code, VASP or ABINIT gives the forces and stresses, and our own scripts fit the constants to them. Outside our DFT code they also relax the atoms, and they correct VASP's stress for its cutoff.", "caveats": ["Our PAW files hold the 4f electrons of Tm in the core, as those of a trivalent ion, so its 4f moments and levels are left out unless a method treats that shell by name."]}, "notes": ["Our DFT code strained the relaxed crystal, in revPBE."], "caution": "Some of these results are doubtful; see the notes after them.", "values": {"bulk_modulus_in_GPa": 129, "shear_modulus_in_GPa": 63, "Young's_modulus_in_GPa": 163}, "structure": {"origin_choice": 2, "cell": {"a": 6.954, "c": 6.014}, "sites": [["Tm", "4a", 0, 0.75, 0.125], ["P", "4b", 0, 0.25, 0.375], ["O", "16h", 0, 0.0753, 0.2119]], "relaxed_in": "revPBE", "starting_structure": "a measured one from the Crystallography Open Database"}, "notes_on_the_results": {"notes": ["Elastic constants in GPa (atoms relaxed under strains of about 1%, x along a and y in the plane of a and b): C₁₁ = 227, C₁₂ = 25.4, C₁₃ = 90.5, C₃₃ = 351, C₄₄ = 72.6, C₆₆ = 22.3.", "A polycrystal, by Hill's mean: bulk modulus 129 GPa, shear modulus 63.4 GPa, Young's modulus 163 GPa, Poisson's ratio 0.29. The crystal is so anisotropic that the mean is only a rough guide, since Reuss's and Voigt's bounds put the shear modulus between 53.4 and 73.4 GPa."]}, "run_times": {"this_calculation": ["Our DFT code, revPBE relaxation in a fixed cell for the elastic constants, 4 runs (12 atoms, 5×5×5 k-mesh): from 11 s (4 steps) to 22 s (6 steps) on 4 vCPUs (AMD EPYC), summing to 66 s."]}}